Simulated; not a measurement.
{"formula": "Cu2GeSe3", "space_group": "Cmc2_1", "property": "band gap under pressure", "method": {"name": "r²SCAN, from cells of slightly less and more volume with the shape and atoms relaxed, at 0 K", "program": "dft", "known_error": "In our tests of r²SCAN on nine mostly stiff crystals without moments, the gap's dE/d ln V was on average 1.0 eV from the measured one and its dE/dP 7 meV per GPa, though a soft crystal's error per GPa can be many times that."}, "notes": ["The remaining notes are on the crystal's structure and ground state.", "r²SCAN puts Cu's and Ag's filled d levels too high, so such a compound's gap is typically 0.6 to 1.1 eV too narrow, and can close."], "caution": "Some of these results are doubtful; see the notes after them.", "values": {"gap_slope_with_pressure_meV_per_GPa": null, "gap_slope_with_log_volume_eV": null, "least_direct_gap_slope_with_log_volume_eV": null, "hydrostatic_bulk_modulus_GPa": 66.8}, "structure": {"cell": {"a": 11.727, "b": 6.79, "c": 6.499}, "sites": [["Cu", "8b", 0.1657, 0.1648, 0], ["Ge", "4a", 0, 0.3266, 0.4778], ["Se", "4a", 0, 0.328, 0.8629], ["Se", "8b", 0.1687, 0.167, 0.3691]], "relaxed_in": "r²SCAN", "starting_structure": "a calculated one from the Open Quantum Materials Database"}, "ground_state": {"method": "r²SCAN", "program": "dft", "energy_above_hull_meV_per_atom": 23, "band_gap_eV": 0.15, "magnetic_order": "none"}, "notes_on_the_results": {"notes": ["With 1% less and more volume (steps of 0.01 in ln V), and the shape and atoms relaxed, the pressure changes by +0.69 and −0.65 GPa, which is a bulk modulus of 66.8 GPa. Each 1% of volume changes a by 0.34%, b by 0.34% and c by 0.32%.", "The r²SCAN gap changes by +23 meV when squeezed and by −18 meV when stretched. Those make no single slope. The squeezed side alone gives a dE/d ln V of −2.29 eV and the stretched side −1.84, and neither counts as a result.", "The least direct gap changes by +23 meV when squeezed and by −18 meV when stretched. Those make no single slope. The squeezed side alone gives a dE/d ln V of −2.29 eV and the stretched side −1.84, and neither counts as a result.", "The remaining notes are on the crystal's structure and ground state.", "Another structure of this formula, a measured one (COD 2108771) in space group Cc, lies 11 meV per atom below the crystal."]}, "run_times": {"this_property": ["r²SCAN relaxation in a fixed cell, 6 runs (12 atoms, 144 k-points): from 8 s (1 step) to 54 s (5 steps) on 16 vCPUs, summing to 3.5 min.", "r²SCAN single point with band energies, 3 runs (12 atoms, 96 k-points): from 23 s to 29 s (both of those: bands at 100 k-points) on 16 vCPUs (Intel Xeon), summing to 75 s.", "Together these used 77 vCPU-minutes."]}}